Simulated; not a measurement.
{"formula": "AgSCN", "space_group": "C2/c", "property": "refractive index and optical absorption", "method": {"name": "r²SCAN by independent particles, moved to HSE06's gap, without excitons, local fields, phonons or spin–orbit coupling", "program": "dft", "known_error": "In our tests on 54 crystals with direct gaps over 1.2 eV, it missed the refractive index measured below the gap by 3% on average, while Abbe numbers were about a quarter too high, and absorption near the edge was often only half the measured."}, "notes": ["Local fields, which are strong in a molecule or a molecular ion, would lower the index most along its bonds, and can halve the birefringence.", "The onsets share the error of HSE06's gap. In our tests on 80 compounds of Cu or Ag, HSE06 missed the measured gap by 0.35 eV on average, and was usually too narrow.", "Coordinates of k are in the reciprocal axes of the conventional cell.", "The remaining notes are on the crystal's structure and ground state.", "r²SCAN puts Cu's and Ag's filled d levels too high, so such a compound's gap is typically 0.6 to 1.1 eV too narrow, and can close."], "values": {"refractive_index_at_long_wavelengths": 2.13, "electronic_permittivity": 4.53, "refractive_index_at_589_nm": 2.22, "refractive_index_at_589_nm_by_polarisation": {"at 32° from c": 1.95, "along b": 2.26, "at 37° from a": 2.42}, "birefringence_at_long_wavelengths": 0.414, "birefringence_at_589_nm": 0.471, "abbe_number": 17, "onset_of_direct_absorption_at_1_per_μm_eV": 3.76, "onset_above_band_gap_eV": 0.3, "onset_of_direct_absorption_at_10_per_μm_eV": 4.07, "direct_absorption_at_589_nm_per_μm": 0, "efficiency_of_an_ideal_solar_cell_0.5_μm_thick_by_direct_absorption_percent": 0.3}, "structure": {"cell": {"a": 8.751, "b": 8.066, "c": 8.129, "beta": 94.13}, "sites": [["Ag", "8f", 0.0955, 0.1426, 0.0996], ["C", "8f", 0.1426, 0.3936, 0.6103], ["N", "8f", 0.0574, 0.2978, 0.5478], ["S", "8f", 0.239, 0.0314, 0.8024]], "relaxed_in": "r²SCAN", "starting_structure": "a measured one from the Crystallography Open Database"}, "ground_state": {"method": "r²SCAN", "program": "dft", "energy_above_hull_meV_per_atom": 268, "magnetic_order": "none"}, "notes_on_the_results": {"notes": ["Every transition is moved up by 0.80 eV, which makes the least direct gap 3.74 eV, as in HSE06. The band gap in HSE06 is 3.46 eV, and without phonons nothing is absorbed between the two.", "The transition across r²SCAN's least direct gap, at a point near k = (0.56, 0, −0.09), is weak: its Kane energy 2|p|²/m is 0.68 eV, as a mean over polarisations. The first transition at that point whose mean Kane energy is 1 eV or more lies 1.04 eV higher.", "Some polarisation reaches 1 per μm at 3.74 eV, and at 4.07 eV all of them do, a spread of 0.32 eV.", "Up to 11 eV, the mean ε₂, smoothed, has a peak of 7.8 at 6.4 eV."]}, "run_times": {"this_property": ["HSE06 single point with band energies (16 atoms, 32 k-points, bands at 2 k-points): 82 s on 16 vCPUs (AMD EPYC).", "r²SCAN single point with independent-particle optics, 2 runs (16 atoms, 72 k-points): 24 s (1 k-point for the optics, 28 empty bands) and 7.1 min (57 empty bands) on 4 vCPUs.", "Together these used 52 vCPU-minutes."]}}